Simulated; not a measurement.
{"formula": "C7H13Cl3HgN2", "space_group": "Cc", "property": "Bader charges", "method": {"name": "r²SCAN+rVV10, with Bader's analysis of the density", "program": "our DFT code", "known_error": "In our tests on over 100 crystals, our DFT code's and VASP's mean charges of an element differed by 0.01 e in the median, and by about 0.3 e at most, in perchlorates, where our DFT code's match a calculation with all the electrons."}, "notes": ["Sites are numbered by element in the order of the structure's list, and are given only where an element's atoms differ by 0.05 e or more.", "A Bader charge is not an oxidation state: in a salt it's usually smaller, and in an alloy it also counts how the atoms share the space.", "Our own script averages the atoms' charges, and gives any maximum of the density on a bond between two like atoms of a non-metal or metalloid to those atoms.", "The values leave out spin–orbit coupling.", "The remaining notes are on the crystal's structure and ground state.", "The gap in r²SCAN+rVV10 is typically 20 to 30% too narrow, by our tests."], "structure": {"cell": {"a": 16.46, "b": 10.576, "c": 7.331, "beta": 108.63}, "sites": [["N", "4a", 0, 0.1348, 0], ["N", "4a", 0.1068, 0.2012, 0.9151], ["H", "4a", 0.0216, 0.3341, 0.9807], ["H", "4a", 0.0193, 0.0643, 0.4797], ["H", "4a", 0.0953, 0.2695, 0.5598], ["H", "4a", 0.1587, 0.0204, 0.8754], ["H", "4a", 0.1429, 0.3828, 0.8777], ["H", "4a", 0.1885, 0.174, 0.6381], ["H", "4a", 0.1858, 0.4632, 0.6055], ["H", "4a", 0.2108, 0.3576, 0.4442], ["H", "4a", 0.2293, 0.2746, 0.9609], ["H", "4a", 0.2797, 0.3698, 0.6853], ["H", "4a", 0.3663, 0.3651, 0.4052], ["H", "4a", 0.4157, 0.2786, 0.6205], ["H", "4a", 0.4161, 0.4473, 0.6253], ["Hg", "4a", 0.3849, 0.0729, -0.0088], ["C", "4a", 0.0402, 0.2376, 0.9682], ["C", "4a", 0.0414, 0.0295, 0.9631], ["C", "4a", 0.109, 0.0712, 0.9109], ["C", "4a", 0.1621, 0.2671, 0.6531], ["C", "4a", 0.1646, 0.2874, 0.8604], ["C", "4a", 0.2129, 0.3704, 0.5933], ["C", "4a", 0.419, 0.3641, 0.5407], ["Cl", "4a", 0.2878, 0.0886, 0.3131], ["Cl", "4a", 0.4026, 0.2972, 0.0384], ["Cl", "4a", 0.497, 0.0449, 0.7758]], "relaxed_in": "r²SCAN+rVV10", "starting_structure": "a measured one from the Crystallography Open Database"}, "values": {"mean_charges_e": {"N": -1.34, "H": 0.08, "Hg": 0.88, "C": 0.36, "Cl": -0.57}, "charges_of_unlike_sites_e": {"H1": 0.21, "H2": 0.16, "H3": 0.02, "H4": 0.17, "H5": 0.07, "H6": 0.01, "H7": 0.0, "H8": 0.01, "H9": 0.07, "H10": 0.02, "H11": 0.08, "H12": 0.1, "H13": 0.07, "C1": 1.09, "C2": 0.39, "C3": 0.4, "C4": 0.03, "C5": 0.32, "C6": -0.01, "C7": 0.31, "Cl1": -0.55, "Cl2": -0.56, "Cl3": -0.61}, "mean_basin_volumes_Å3": {"N": 11.2, "H": 6.4, "Hg": 23.2, "C": 9.4, "Cl": 32.0}}, "ground_state": {"method": "r²SCAN+rVV10", "program": "our DFT code", "energy_above_hull_meV_per_atom": 170, "magnetic_order": "none"}, "notes_on_the_results": {"notes": ["The basins leave out 4% of the cell, where the density is under 0.001 electrons per bohr³.", "The remaining notes are on the crystal's structure and ground state.", "Its volume ends 7% smaller than in the measured structure from which it began. The calculation leaves out thermal and zero-point expansion."]}, "run_times": {"this_property": ["Our DFT code, r²SCAN+rVV10 single point with Bader charges (52 atoms, 60 k-points): 28 s on 16 vCPUs (AMD EPYC)."]}}